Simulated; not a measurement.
{"formula": "Sr2Pt4SnSb3", "space_group": "P-4m2", "property": "optical response and colour of a metal", "method": {"name": "r²SCAN", "program": "dft", "known_error": "In our tests on 21 metals, its reflectance near 633 nm missed the measured one by 4 percentage points in the median, but by 19 to 28 in copper, TiN and AuAl₂, and in an earlier test by 38 in VN."}, "notes": ["The spectrum is that of independent particles, without local fields or spin–orbit coupling. The free electrons' damping isn't calculated, but taken as 0.1 eV. The transitions between bands are smeared by 0.1 eV, and their lifetimes, which would smooth peaks and dips, are left out.", "A reflectance is a flat surface's at normal incidence, and the colour is that of its mirror reflection in daylight. They and ε are means over polarisations. The film is free-standing and has that mean ε, and the sunlight is AM1.5G. The sphere is far smaller than the wavelength, and a value for a range is a mean over photon energy.", "The lowest plasmon is taken as the first energy at which ε₁ rises through zero with an ε₂ under 2, or under 5 if that zero is sharp. The strongest peak of energy loss can lie far higher. Over 8 eV ε₁ often grazes zero, so the plasmon can be many eV wide, and another zero could have counted. Its energy hasn't been tested against measurement."], "structure": {"cell": {"a": 4.673, "c": 10.641}, "sites": [["Sr", "2g", 0, 0.5, 0.2413], ["Pt", "1a", 0, 0, 0], ["Pt", "1b", 0.5, 0.5, 0], ["Pt", "2g", 0, 0.5, 0.6261], ["Sn", "1c", 0.5, 0.5, 0.5], ["Sb", "1d", 0, 0, 0.5], ["Sb", "2g", 0, 0.5, 0.8741]], "relaxed_in": "r²SCAN", "starting_structure": "a calculated one from the Alexandria database"}, "values": {"unscreened_plasma_energy_of_free_electrons_eV": 4.51, "least_unscreened_plasma_energy_over_polarisations_eV": 3.25, "polarisation_of_plasmon_and_onset": "across c", "lowest_plasmon_eV": 13.33, "interband_onset_eV": null, "reflectance_percent": {"450 nm": 39, "550 nm": 51, "633 nm": 55, "650 nm": 54}, "permittivity_at_633_nm": {"ε1": -4.0, "ε2": 14}, "interband_ε2": {"0.5 eV": 57, "0.75 eV": 33, "1 eV": 23, "1.25 eV": 17, "1.5 eV": 16, "2 eV": 13, "3 eV": 7.0, "5 eV": 7.3}, "plasmonic_quality_−ε1/ε2_at_633_nm": 0.29, "colour_CIELAB": {"L*": 77, "a*": -1, "b*": 13, "C*": 13}, "sunlight_absorbed_by_an_opaque_piece_percent": 42, "daylight_through_a_10_nm_film_percent": 37, "width_of_hyperbolic_range_eV": 0.0, "absorption_of_a_small_sphere_in_water_um2_per_um3": {"400 to 700 nm": 26, "700 to 1350 nm": 7.4}, "mean_interband_ε2_from_800_to_2500_nm": 26}, "ground_state": {"method": "r²SCAN", "program": "dft", "energy_above_hull_meV_per_atom": 17, "magnetic_order": "none"}, "notes_on_the_results": {"notes": ["The free electrons' plasma energy is 4.51 eV (5.0 across c and 3.2 along c). The plasmon is given for light polarised across c, where the crystal conducts best. That polarisation's ε₁ first rises through zero at 3.38 eV, but with an ε₂ of 6.8 that is too damped to count as a plasmon. The lowest zero that is sharp, or has little loss, is the plasmon at 13.33 eV.", "For light polarised across c, the ε₂ of the transitions between bands is already over 1 at 0.3 eV, the lowest energy that is looked at, so no onset is given. A clear window, in which it stays under 1 just above the plasmon, is looked for only where the plasmon lies under 5 eV.", "At 633 nm, depending on the polarisation, it reflects 52% across c and 60% along c, a contrast of 8 points.", "The absorption of a small sphere of it in water has no strong, clear peak between 0.5 and 5 eV. The sphere's plasmon needs ε₁ near −3.5 and a small ε₂.", "From 6.61 eV to 7.74 eV, ε₁ is negative for one polarisation and positive for another, and that is the widest of several such stretches. But to count as hyperbolic it has to be larger in size than ε₂ in both, and no such range is 0.05 eV wide. Within that stretch it comes nearest at 7.54 eV, where ε is −1.1 + 5.8i across c and 1.1 + 5.7i along c."]}, "run_times": {"this_property": ["r²SCAN single point with independent-particle optics (10 atoms, 256 k-points, 128-point k-mesh for the optics, 174 bands, k·p interpolation between the k-points): 2.4 min on 4 vCPUs (AMD EPYC)."]}}